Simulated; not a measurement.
{"formula": "Fr2LiPuI6", "space_group": "Fm-3m", "property": "a calculation that gave no result", "of": {"calculation": "harmonic phonons", "settings": {"functional": "r2SCAN", "listed": true}}, "method": {"name": "harmonic phonons, for the crystal as relaxed in r²SCAN+rVV10", "program": "dft"}, "notes": ["The remaining notes are on the crystal's structure and ground state.", "Nearly all the compounds of Fr from which the hull is built are copies of like elements' compounds, so a missing competing phase is likelier than usual.", "A partly filled 5f shell has several states in r²SCAN, and a calculation can end in one that is up to 0.1 eV per atom above the lowest, with another gap and another ranking of the magnetic orders.", "r²SCAN puts the filled 5f levels of plutonium too high and the empty ones too low, so the real gap may be much wider than r²SCAN's, as it was by 1.5 to 2 eV in our tests of three dioxides.", "With spin–orbit coupling a gap in r²SCAN+rVV10 is usually too narrow, so it needn't be nearer the real one than the gap without.", "r²SCAN+rVV10 can choose the wrong magnetic order, or give one to a crystal that really has none."], "caution": "The crystal's structure or ground state is in some doubt; see the notes after the results.", "structure": {"cell": {"a": 12.006}, "sites": [["Fr", "8c", 0.25, 0.25, 0.25], ["Li", "4a", 0, 0, 0], ["Pu", "4b", 0.5, 0.5, 0.5], ["I", "24e", 0.2448, 0, 0]], "relaxed_in": "r²SCAN+rVV10", "starting_structure": "a guess, made by putting other elements into another crystal's structure, with its cell estimated from like compounds, by learned potentials and a fit to DFT's volumes"}, "ground_state": {"method": "r²SCAN+rVV10", "program": "dft", "energy_above_hull_meV_per_atom": 0, "magnetic_order": "antiferromagnetic", "kind_of_order_is_decided_in_this_method": false}, "notes_on_the_results": {"notes": ["It was stopped before it finished.", "The remaining notes are on the crystal's structure and ground state.", "The ground state's moments on plutonium are the spins alone, without the orbital moments that spin–orbit coupling brings. The real moments on plutonium, and their order, may be quite different, or they may vanish.", "The magnetic order is undecided, since the orders that were compared may have ended in different structures or states.", "A distortion to a lower symmetry shifts atoms by up to 0.01 Å, which is averaged out in the structure that is given.", "The ground state's band edges weren't searched for again with spin–orbit coupling, so its gap with that may be too wide."]}, "run_times": {"this_calculation": ["r²SCAN+rVV10 single point, 17 runs (spin-polarised): from 4.8 min (20 atoms, 32 k-points) to 2.8 h (40 atoms, 16 k-points) on 16 vCPUs, summing to 11 h.", "r²SCAN+rVV10 single point, 7 runs (spin-polarised): from 33 min (20 atoms, 32 k-points) to 70 min (40 atoms, 16 k-points) on 32 vCPUs (Intel Xeon), summing to 5.0 h.", "r²SCAN+rVV10 single point, with its SCF unconverged, 19 runs (40 atoms, 16 k-points, spin-polarised): 97 min to 2.9 h each on 16 vCPUs (Intel Xeon), summing to 43 h.", "PBEsol+U single point, 4 runs (20 atoms, spin-polarised): from 30 s (8 k-points, light settings) to 2.4 min (16 k-points) on 4 vCPUs (Intel Xeon), summing to 5.1 min.", "PBEsol+U search for the lowest filling of the orbitals (20 atoms, 4 k-points, spin-polarised, light settings): 84 s on 16 vCPUs (AMD EPYC).", "PBEsol+U search for the lowest filling of the orbitals (20 atoms, 4 k-points, spin-polarised, light settings): 31 s on 4 vCPUs (Intel Xeon).", "PBEsol+U relaxation, 2 runs (20 atoms, spin-polarised): 1.8 min (72 k-points, 2 steps) and 2.6 min (16 k-points, 7 steps) on 16 vCPUs (Intel Xeon).", "PBEsol+U single point with band energies, 3 runs (20 atoms, 72 k-points, spin-polarised): from 74 s (bands at 10 k-points) to 2.4 min (bands at 41 k-points) on 16 vCPUs (Intel Xeon), summing to 5.4 min.", "PBEsol+U DFPT permittivity and Born charges with their ground state (20 atoms, 32 k-points, 144-point k-mesh for the field's response in a reduced basis, spin-polarised): 25 min on 32 vCPUs (Intel Xeon).", "Together these used 1035 vCPU-hours."]}}